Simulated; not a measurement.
{"material": "amorphous Zn₀.₇Be₀.₃O₀.₆₁N₀.₂₆ on Ge", "family": "amorphous insulators on silicon, germanium and other cubic channels", "design": {"channel": "Ge", "host": "Zn", "guest": "Be", "share": 0.3, "nitrogen": 0.3}, "what": "one cell of amorphous Zn₀.₇Be₀.₃O₀.₆₁N₀.₂₆", "formula": "Be25Zn58N22O50", "method": "Quenched from the melt with the learned potential PET-MAD, which also gave the vibrations, and relaxed with its cell in r²SCAN (our DFT code). The gap with vibrations is from one snapshot, so its difference from the gap at rest is noisy. A gap is at Γ. It passes over one filled level for every 20 anions, and up to as many empty ones that are spread over fewer than ten atoms. The optical permittivity is from r²SCAN in VASP.", "check_against_measurements": {"summary": "This method failed its check, against internal photoemission from one group on 12 channels and photoemission from seven groups on silicon. Between channels, a change in the insulator's conduction edge over the channel's valence edge was 0.68 eV off (root mean square), where 0.5 was allowed and predicting no change gives 0.70. A change of insulator was 0.69 eV off for electrons, against 0.64, and 0.87 for holes, against 0.92. Without silica, both were about twice as far off as predicting no change. Against internal photoemission, the conduction edges of insulators other than silica lay 0.5 eV too low on silicon, on average, and 0.5 eV too high on germanium. Barriers for holes were 0.7 eV too high on average, and Al₂O₃'s and HfO₂'s on silicon 0.9 to 2.3 eV too high. Nine of the alloy channels weren't compared, SiGe among them. The channel's gap, which the barrier for electrons subtracts, is unchecked, as are the density, the permittivity and the bonds.", "properties": {}}, "caveats": ["By our own rule, a cell is partly crystallised if its cations' strongest Bragg peak is over half a perfect crystal's. Glassy ones have 0.15 to 0.4 of it, and some lie between.", "The hybrid's gaps of these glasses can miss those of real films by about 2 eV either way. Silica's is 9.9 eV against a measured 8.9 (Afanas'ev and Stesmans, 2000)."], "quench_ps": 15.3, "partly_crystallised": false, "density_g_cm3": 4.455, "optical_permittivity_zz": 4.158, "gap_ev": {"r2scan": 1.496, "hse06": 2.466, "dielectric_dependent_pbe0": 3.108, "dielectric_dependent_pbe0_with_vibrations": 2.99}, "cations": {"Be": {"anions_around": 3.2, "median_bond_angstrom": 1.582}, "Zn": {"anions_around": 3.483, "median_bond_angstrom": 1.976}}, "largest_force_left_ev_angstrom": 0.039, "structure_from_learned_potential": {"lattice_angstrom": [[12.429, 0.0, 0.0], [0.0, 12.429, 0.0], [0.0, 0.0, 12.429]], "sites_fractional": [["O", 0.6534, 0.2948, 0.1471], ["O", 0.9138, 0.1028, 0.3952], ["O", 0.4118, 0.2172, 0.4602], ["Be", 0.7543, 0.5728, 0.3666], ["Be", 0.731, 0.6856, 0.9126], ["O", 0.8658, 0.6064, 0.4075], ["O", 0.6359, 0.8116, 0.0684], ["Zn", 0.5298, 0.6289, 0.3162], ["Be", 0.8257, 0.2008, 0.6778], ["Be", 0.193, 0.7279, 0.5311], ["Zn", 0.5295, 0.6005, 0.0269], ["O", 0.9649, 0.4903, 0.5638], ["Zn", 0.0274, 0.9962, 0.7304], ["O", 0.7801, 0.0723, 0.9706], ["Zn", 0.5153, 0.9138, 0.4103], ["Be", 0.3098, 0.5451, 0.412], ["Zn", 0.2982, 0.3409, 0.8237], ["Be", 0.6247, 0.8516, 0.9506], ["N", 0.5726, 0.0126, 0.5098], ["Zn", 0.298, 0.0929, 0.7917], ["O", 0.8524, 0.1981, 0.8051], ["O", 0.262, 0.5396, 0.0648], ["Zn", 0.7027, 0.2819, 0.8776], ["Zn", 0.0531, 0.7954, 0.6796], ["Zn", 0.3511, 0.7194, 0.3449], ["O", 0.7756, 0.7277, 0.2099], ["Be", 0.5786, 0.2358, 0.063], ["O", 0.0012, 0.5478, 0.9448], ["Zn", 0.2466, 0.9361, 0.6225], ["Be", 0.2287, 0.6217, 0.714], ["Zn", 0.6541, 0.1043, 0.4301], ["Zn", 0.7945, 0.4792, 0.9607], ["Zn", 0.6523, 0.7269, 0.7039], ["Zn", 0.1178, 0.7797, 0.0886], ["Zn", 0.0448, 0.0276, 0.9821], ["N", 0.3665, 0.0273, 0.6726], ["Be", 0.8434, 0.1892, 0.3307], ["O", 0.9689, 0.74, 0.7997], ["O", 0.4629, 0.2115, 0.0892], ["O", 0.6838, 0.5867, 0.9954], ["N", 0.9518, 0.9969, 0.8652], ["Zn", 0.71, 0.4992, 0.748], ["Zn", 0.1149, 0.7634, 0.3013], ["Zn", 0.2949, 0.6255, 0.9395], ["Zn", 0.559, 0.5241, 0.5132], ["Zn", 0.9208, 0.7031, 0.296], ["O", 0.5935, 0.5606, 0.6735], ["Be", 0.6555, 0.0764, 0.9446], ["Zn", 0.3159, 0.4441, 0.6106], ["Zn", 0.5081, 0.3397, 0.6406], ["Be", 0.6421, 0.2616, 0.2698], ["Be", 0.8632, 0.0905, 0.8735], ["Zn", 0.2349, 0.3539, 0.3803], ["O", 0.4294, 0.9427, 0.1179], ["Be", 0.9032, 0.5946, 0.5277], ["Zn", 0.0335, 0.2162, 0.3324], ["Zn", 0.0739, 0.2352, 0.7112], ["Zn", 0.0778, 0.6736, 0.8841], ["Zn", 0.0812, 0.46, 0.8381], ["Be", 0.5047, 0.2967, 0.4302], ["O", 0.2537, 0.8364, 0.3111], ["Zn", 0.9719, 0.2529, 0.1039], ["Zn", 0.248, 0.8789, 0.8809], ["N", 0.2828, 0.1076, 0.2122], ["O", 0.6127, 0.1929, 0.9482], ["Be", 0.8784, 0.6751, 0.7412], ["Zn", 0.3568, 0.498, 0.1892], ["O", 0.8883, 0.681, 0.6154], ["O", 0.1652, 0.2074, 0.4026], ["N", 0.0395, 0.1176, 0.6306], ["N", 0.7817, 0.3981, 0.8345], ["N", 0.974, 0.8517, 0.3273], ["Be", 0.1874, 0.4457, 0.036], ["N", 0.722, 0.2149, 0.3608], ["Zn", 0.4102, 0.2777, 0.2141], ["O", 0.1965, 0.3821, 0.9295], ["Zn", 0.1232, 0.242, 0.9399], ["Zn", 0.6993, 0.7676, 0.4687], ["O", 0.1629, 0.9, 0.75], ["O", 0.4969, 0.7979, 0.3109], ["O", 0.1892, 0.5759, 0.8204], ["N", 0.0427, 0.6741, 0.1794], ["Be", 0.8558, 0.8059, 0.6042], ["Zn", 0.0318, 0.8708, 0.4698], ["O", 0.5316, 0.3111, 0.3084], ["Zn", 0.7343, 0.5944, 0.1439], ["O", 0.404, 0.8371, 0.8653], ["Be", 0.7654, 0.8036, 0.0901], ["Zn", 0.5345, 0.8449, 0.1708], ["O", 0.0865, 0.4274, 0.1078], ["N", 0.2353, 0.4641, 0.4855], ["N", 0.0953, 0.1643, 0.0677], ["Zn", 0.935, 0.6578, 0.0571], ["O", 0.8725, 0.4921, 0.0952], ["O", 0.2687, 0.5856, 0.2969], ["Be", 0.4877, 0.7423, 0.8365], ["Zn", 0.3624, 0.0973, 0.0733], ["O", 0.7756, 0.1024, 0.6201], ["O", 0.6187, 0.7591, 0.8683], ["Zn", 0.1986, 0.2507, 0.1581], ["O", 0.9604, 0.3326, 0.9598], ["N", 0.8286, 0.7518, 0.9868], ["N", 0.0823, 0.9277, 0.094], ["Zn", 0.6899, 0.9706, 0.6047], ["O", 0.7342, 0.4925, 0.2704], ["O", 0.294, 0.803, 0.5233], ["O", 0.4918, 0.7607, 0.6972], ["O", 0.3401, 0.5949, 0.674], ["Zn", 0.8498, 0.3996, 0.2247], ["O", 0.994, 0.3656, 0.7461], ["O", 0.169, 0.9584, 0.4819], ["Zn", 0.727, 0.3017, 0.4993], ["N", 0.5822, 0.362, 0.5162], ["Zn", 0.3345, 0.9526, 0.2409], ["N", 0.5051, 0.5565, 0.175], ["O", 0.7742, 0.6391, 0.7958], ["Zn", 0.9132, 0.0524, 0.5603], ["Be", 0.7594, 0.8464, 0.2512], ["Zn", 0.4391, 0.9015, 0.716], ["O", 0.195, 0.7515, 0.9574], ["N", 0.728, 0.8237, 0.6091], ["O", 0.201, 0.2143, 0.803], ["O", 0.4477, 0.6262, 0.8946], ["O", 0.3089, 0.0319, 0.9357], ["Be", 0.2705, 0.8997, 0.4277], ["O", 0.8396, 0.3085, 0.6089], ["N", 0.9172, 0.2654, 0.249], ["Zn", 0.5913, 0.4323, 0.2039], ["O", 0.1132, 0.6944, 0.444], ["Zn", 0.4598, 0.5361, 0.762], ["N", 0.9522, 0.8947, 0.6005], ["Zn", 0.1439, 0.5567, 0.1922], ["O", 0.1523, 0.68, 0.6387], ["O", 0.3668, 0.9843, 0.4034], ["O", 0.7274, 0.8821, 0.3631], ["Be", 0.7952, 0.0071, 0.0679], ["Be", 0.9857, 0.4504, 0.03], ["N", 0.282, 0.3577, 0.2318], ["N", 0.805, 0.9266, 0.1568], ["N", 0.4266, 0.6035, 0.4437], ["Be", 0.9304, 0.3926, 0.6321], ["Zn", 0.4465, 0.9509, 0.9609], ["N", 0.4029, 0.3871, 0.7307], ["Zn", 0.9591, 0.913, 0.1814], ["Zn", 0.4394, 0.0858, 0.549], ["Zn", 0.413, 0.6941, 0.575], ["O", 0.597, 0.9717, 0.9278], ["Be", 0.8989, 0.3234, 0.8412], ["Zn", 0.3182, 0.1382, 0.3623], ["Zn", 0.1597, 0.0375, 0.1583], ["Zn", 0.9036, 0.8544, 0.9026], ["Zn", 0.1045, 0.5446, 0.5153], ["Zn", 0.8645, 0.9597, 0.3637], ["Zn", 0.1296, 0.1053, 0.5123], ["O", 0.6548, 0.6258, 0.4187]]}, "structure_after_r2scan": {"lattice_angstrom": [[12.546, -0.426, -0.326], [-0.426, 12.447, 0.143], [-0.326, 0.143, 12.258]], "sites_fractional": [["O", 0.6586, 0.3046, 0.156], ["O", 0.9031, 0.0991, 0.3903], ["O", 0.4082, 0.2156, 0.4628], ["Be", 0.7523, 0.5683, 0.3676], ["Be", 0.7274, 0.6844, 0.9144], ["O", 0.8632, 0.609, 0.4144], ["O", 0.6327, 0.8, 0.0711], ["Zn", 0.5226, 0.6315, 0.3179], ["Be", 0.8221, 0.1994, 0.6725], ["Be", 0.1939, 0.7307, 0.5369], ["Zn", 0.5361, 0.6093, 0.0306], ["O", 0.969, 0.4934, 0.5664], ["Zn", 0.027, 0.0054, 0.7291], ["O", 0.7934, 0.0771, 0.9792], ["Zn", 0.5174, 0.9118, 0.4124], ["Be", 0.3055, 0.5427, 0.4105], ["Zn", 0.2961, 0.3441, 0.832], ["Be", 0.6275, 0.8494, 0.9525], ["N", 0.5746, 0.0066, 0.5198], ["Zn", 0.2912, 0.0912, 0.7829], ["O", 0.8477, 0.1972, 0.8009], ["O", 0.2555, 0.5446, 0.0654], ["Zn", 0.7041, 0.2865, 0.8804], ["Zn", 0.0564, 0.8083, 0.6882], ["Zn", 0.3459, 0.722, 0.3435], ["O", 0.7748, 0.7167, 0.21], ["Be", 0.5856, 0.2441, 0.0651], ["O", 0.9902, 0.5478, 0.9388], ["Zn", 0.2492, 0.9345, 0.6224], ["Be", 0.224, 0.6296, 0.7173], ["Zn", 0.665, 0.1086, 0.4533], ["Zn", 0.8085, 0.5022, 0.9344], ["Zn", 0.6445, 0.7255, 0.7054], ["Zn", 0.1265, 0.7775, 0.091], ["Zn", 0.0394, 0.0267, 0.9782], ["N", 0.3721, 0.0304, 0.6745], ["Be", 0.8344, 0.1893, 0.3304], ["O", 0.9715, 0.7478, 0.8084], ["O", 0.466, 0.2318, 0.0762], ["O", 0.6799, 0.5798, 0.9899], ["N", 0.9429, 0.0001, 0.8566], ["Zn", 0.6988, 0.4969, 0.7409], ["Zn", 0.1122, 0.7637, 0.3108], ["Zn", 0.297, 0.6306, 0.9419], ["Zn", 0.5503, 0.5252, 0.5142], ["Zn", 0.9204, 0.6984, 0.2974], ["O", 0.5839, 0.5672, 0.6769], ["Be", 0.6689, 0.0783, 0.9546], ["Zn", 0.3048, 0.4412, 0.6128], ["Zn", 0.4983, 0.3437, 0.6455], ["Be", 0.6393, 0.2664, 0.2781], ["Be", 0.8628, 0.0929, 0.8723], ["Zn", 0.2359, 0.347, 0.3718], ["O", 0.4485, 0.9544, 0.1227], ["Be", 0.909, 0.5971, 0.5344], ["Zn", 0.0229, 0.2114, 0.3201], ["Zn", 0.0722, 0.2412, 0.7073], ["Zn", 0.0807, 0.6734, 0.8868], ["Zn", 0.0782, 0.4581, 0.847], ["Be", 0.5013, 0.297, 0.4326], ["O", 0.2537, 0.8384, 0.3048], ["Zn", 0.9655, 0.2503, 0.0954], ["Zn", 0.2562, 0.8817, 0.8845], ["N", 0.2938, 0.1062, 0.202], ["O", 0.6258, 0.1906, 0.9614], ["Be", 0.8795, 0.6748, 0.7506], ["Zn", 0.3535, 0.502, 0.1877], ["O", 0.8901, 0.6779, 0.6239], ["O", 0.161, 0.1969, 0.3796], ["N", 0.0484, 0.1238, 0.6206], ["N", 0.7813, 0.3989, 0.8196], ["N", 0.9773, 0.8499, 0.3261], ["Be", 0.1843, 0.4421, 0.0425], ["N", 0.7213, 0.2227, 0.37], ["Zn", 0.4094, 0.2829, 0.2032], ["O", 0.1944, 0.3776, 0.9356], ["Zn", 0.1359, 0.2268, 0.9431], ["Zn", 0.7014, 0.7562, 0.472], ["O", 0.1678, 0.9262, 0.7571], ["O", 0.4925, 0.7988, 0.3106], ["O", 0.1833, 0.5792, 0.8232], ["N", 0.0423, 0.6737, 0.1834], ["Be", 0.86, 0.8021, 0.6078], ["Zn", 0.0285, 0.8844, 0.4698], ["O", 0.531, 0.3099, 0.3102], ["Zn", 0.7424, 0.5796, 0.1378], ["O", 0.411, 0.8383, 0.8694], ["Be", 0.7637, 0.7945, 0.0939], ["Zn", 0.5416, 0.8471, 0.1721], ["O", 0.0808, 0.4294, 0.1069], ["N", 0.2291, 0.4536, 0.4783], ["N", 0.0857, 0.1606, 0.0713], ["Zn", 0.9344, 0.6607, 0.0596], ["O", 0.8674, 0.4901, 0.0898], ["O", 0.2664, 0.5841, 0.2935], ["Be", 0.4866, 0.7451, 0.8366], ["Zn", 0.3719, 0.1047, 0.0664], ["O", 0.7798, 0.0972, 0.61], ["O", 0.622, 0.7594, 0.8675], ["Zn", 0.1964, 0.2418, 0.1617], ["O", 0.9464, 0.3358, 0.9599], ["N", 0.8267, 0.7529, 0.9918], ["N", 0.0836, 0.9209, 0.0846], ["Zn", 0.6948, 0.9566, 0.6075], ["O", 0.735, 0.4858, 0.273], ["O", 0.2973, 0.806, 0.5187], ["O", 0.4875, 0.7659, 0.6985], ["O", 0.3255, 0.5931, 0.6712], ["Zn", 0.8234, 0.3794, 0.2051], ["O", 0.9951, 0.3621, 0.7475], ["O", 0.1763, 0.9608, 0.4767], ["Zn", 0.7191, 0.3159, 0.5009], ["N", 0.5775, 0.3662, 0.5235], ["Zn", 0.3475, 0.9544, 0.2361], ["N", 0.5027, 0.5586, 0.1768], ["O", 0.7772, 0.6337, 0.8062], ["Zn", 0.9143, 0.0559, 0.5531], ["Be", 0.758, 0.8298, 0.2543], ["Zn", 0.4416, 0.9062, 0.7181], ["O", 0.2034, 0.7537, 0.9629], ["N", 0.7342, 0.8141, 0.6143], ["O", 0.2017, 0.2099, 0.8064], ["O", 0.4448, 0.6299, 0.8954], ["O", 0.3222, 0.032, 0.9329], ["Be", 0.2745, 0.9013, 0.4238], ["O", 0.8389, 0.308, 0.6051], ["N", 0.9031, 0.2555, 0.2365], ["Zn", 0.5861, 0.439, 0.2143], ["O", 0.1203, 0.6779, 0.4484], ["Zn", 0.451, 0.5413, 0.7644], ["N", 0.955, 0.898, 0.6003], ["Zn", 0.138, 0.5577, 0.1913], ["O", 0.1624, 0.7136, 0.6551], ["O", 0.3729, 0.9863, 0.3999], ["O", 0.727, 0.8681, 0.3621], ["Be", 0.8058, 0.0048, 0.0751], ["Be", 0.9764, 0.4492, 0.0304], ["N", 0.285, 0.3554, 0.2257], ["N", 0.8081, 0.9203, 0.1647], ["N", 0.4235, 0.6047, 0.4466], ["Be", 0.9307, 0.3932, 0.6338], ["Zn", 0.4576, 0.958, 0.962], ["N", 0.3974, 0.3894, 0.7342], ["Zn", 0.9648, 0.9025, 0.1736], ["Zn", 0.4448, 0.0805, 0.5464], ["Zn", 0.4082, 0.6957, 0.5748], ["O", 0.6088, 0.9708, 0.9347], ["Be", 0.8942, 0.3218, 0.8375], ["Zn", 0.3213, 0.1355, 0.3556], ["Zn", 0.1664, 0.0295, 0.1548], ["Zn", 0.9007, 0.8554, 0.9015], ["Zn", 0.1009, 0.5261, 0.4962], ["Zn", 0.8637, 0.9572, 0.342], ["Zn", 0.1369, 0.1064, 0.5067], ["O", 0.6539, 0.6156, 0.417]]}, "run_times": ["r²SCAN and HSE06 on the channel's crystal in our DFT code (8 atoms): 44 s on 16 vCPUs (Intel Xeon).", "melt, quench and vibrations of the glass with PET-MAD, 6 runs (155 atoms): 3,499 to 4,395 s each on 4 vCPUs (AMD EPYC, Intel Xeon).", "r²SCAN relaxation of the glass in our DFT code, 6 runs (155 atoms): 260 to 1,601 s each on 16 vCPUs (AMD EPYC, Intel Xeon).", "levels of the glass in our DFT code, once with HSE06 and twice with dielectric-dependent PBE0, 6 runs (155 atoms): 581 to 1,586 s each on 16 vCPUs (AMD EPYC, Intel Xeon).", "melt and quench of the insulator on the channel with PET-MAD, 10 runs (289 atoms): 755 to 1,729 s each on 16 vCPUs (AMD EPYC, Intel Xeon).", "r²SCAN relaxation of the stack in our DFT code, 10 runs (289 atoms): 362 to 996 s each on 16 vCPUs (AMD EPYC, Intel Xeon)."]}